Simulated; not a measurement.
{"formula": "SrCa2CdF8", "space_group": "Pmmm", "property": "relaxed structure and formation energy", "method": {"name": "r²SCAN", "program": "dft", "known_error": "On oxides and halides in our tests, it missed measured formation enthalpies by 0.07 eV per atom and volumes by 1% on average. Its competing phases and elements may have used any of our builds. Put on one zero, their energies agreed within 0.13 meV per atom in nine of ten, but about one magnetic run in fifty ended in another state."}, "notes": ["A learned potential took the relaxation's first steps, and DFT finished it. No distortion of lower symmetry was looked for, except any that an order of spins or orbitals brings, so the crystal may be unstable against one.", "The hull is built from a list of measured and predicted phases of these elements, in the same method. Most of those were relaxed by a learned potential and then loosely by DFT, which in a few left the potential's cell as it was.", "A label such as F1 counts that element's sites, in the structure's order.", "The formation energy is relative to fcc Sr (ferromagnetic in r²SCAN, unlike the real metal; the moments lower that metal by about 8 meV per Sr atom), fcc Ca, hcp Cd and F₂ molecules.", "Our list of phases has no other structure of this formula, so none was compared.", "The gap of a halide in r²SCAN is typically 25 to 35% too narrow, by our tests."], "values": {"formation_energy_eV_per_atom": -3.793, "energy_above_hull_meV_per_atom": 13, "cohesive_energy_eV_per_atom": 4.96, "band_gap_eV": 5.89, "gap_is_direct": false, "least_direct_gap_eV": 5.94, "density_g_per_cm3": 4.27, "volume_Å3_per_atom": 14.0, "magnetic_order": "none", "dimensions_of_bonding": 3, "is_polar": false, "nearest_neighbours_Å": {"Cd–F": 2.33, "Ca–F": 2.35, "Sr–F": 2.44}, "neighbours": {"Sr": "8 F (4 at 2.44 and 4 at 2.48 Å) [SrF₈ cube]", "Ca": "8 F (2 at 2.35 and 6 at 2.38 Å) [CaF₈ cube]", "Cd": "8 F (4 at 2.33 and 4 at 2.38 Å) [CdF₈ cube]", "F1": "2 Ca at 2.38 Å and 2 Sr at 2.44 Å", "F2": "2 Ca at 2.35 Å and 2 Cd at 2.38 Å", "F3": "1 Cd at 2.33 Å, 2 Ca at 2.38 Å and 1 Sr at 2.48 Å"}, "shortest_distances_of_other_pairs_Å": {"Ca–Ca": 3.77, "Ca–Cd": 3.88, "Sr–Cd": 3.88, "Sr–Sr": 3.91, "Cd–Cd": 3.91, "Sr–Ca": 3.93}, "lowest_mixture_of_other_formulas": [{"formula": "CaF2", "space_group": "Fm-3m", "share_of_atoms": 0.5, "formation_energy_eV_per_atom": -4.245, "structure_is_from": "the Materials Project"}, {"formula": "CdF2", "space_group": "Fm-3m", "share_of_atoms": 0.25, "formation_energy_eV_per_atom": -2.495, "structure_is_from": "the Materials Project"}, {"formula": "SrF2", "space_group": "Fm-3m", "share_of_atoms": 0.25, "formation_energy_eV_per_atom": -4.24, "structure_is_from": "the Materials Project"}], "energy_above_that_mixture_meV_per_atom": 13}, "structure": {"cell": {"a": 3.911, "b": 5.527, "c": 7.769}, "sites": [["Sr", "1a", 0, 0, 0], ["Ca", "2t", 0.5, 0.5, 0.2571], ["Cd", "1c", 0, 0, 0.5], ["F", "2o", 0.5, 0.265, 0], ["F", "2p", 0.5, 0.2462, 0.5], ["F", "4u", 0, 0.256, 0.2614]], "relaxed_in": "r²SCAN", "before_relaxation": {"source": "a calculated one from the Alexandria database", "space_group": "Pmmm", "cell": {"a": 3.969, "b": 5.603, "c": 7.876}, "sites": [["Sr", "1a", 0, 0, 0], ["Ca", "2t", 0.5, 0.5, 0.2563], ["Cd", "1c", 0, 0, 0.5], ["F", "2o", 0.5, 0.264, 0], ["F", "2p", 0.5, 0.2476, 0.5], ["F", "4u", 0, 0.2566, 0.2604]]}}, "notes_on_the_results": {"notes": ["Through its 8 F, Sr shares edges with 2 Sr, 8 Ca and 2 Cd. Through its 8 F, Ca shares edges with 4 Sr, 4 Ca and 4 Cd. Through its 8 F, Cd shares edges with 2 Sr, 8 Ca and 2 Cd.", "No moments survive from a start with parallel spins.", "The band gap is indirect, from the zone-boundary point k = (0.5, 0.5, 0) to Γ. The least direct gap lies at Γ. Here k is in the reciprocal axes of the conventional cell."]}, "run_times": {"relaxation_and_ground_state": ["The learned potential PET-MAD, first guess at the structure, which DFT may not use (12 atoms): 11 s on 4 vCPUs (Intel Xeon).", "r²SCAN single point, 2 runs (12 atoms): 12 s (48 k-points, spin-polarised) and 21 s (240 k-points) on 4 vCPUs (Intel Xeon).", "r²SCAN relaxation (12 atoms, 48 k-points, 5 steps): 15 s on 4 vCPUs (Intel Xeon).", "r²SCAN single point with band energies, 3 runs (12 atoms, 48 k-points): from 9 s (bands at 15 k-points) to 22 s (bands at 87 k-points) on 4 vCPUs (Intel Xeon), summing to 41 s.", "Together these used 6.7 vCPU-minutes."]}}